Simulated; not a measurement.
{"formula": "C", "space_group": "P6/mmm", "property": "optical response and colour of a metal", "method": {"name": "r²SCAN+rVV10", "program": "dft", "known_error": "In our tests on 21 metals, its reflectance near 633 nm missed the measured one by 4 percentage points in the median, but by 19 to 28 in copper, TiN and AuAl₂, and in an earlier test by 38 in VN."}, "notes": ["The spectrum is that of independent particles, without local fields or spin–orbit coupling. The free electrons' damping isn't calculated, but taken as 0.1 eV. The transitions between bands are smeared by 0.1 eV, and their lifetimes, which would smooth peaks and dips, are left out.", "A reflectance is a flat surface's at normal incidence, and the colour is that of its mirror reflection in daylight. They and ε are means over polarisations. The film is free-standing and has that mean ε, and the sunlight is AM1.5G. The sphere is far smaller than the wavelength, and a value for a range is a mean over photon energy. The dip is the lowest clear local minimum from 390 to 750 nm, and its place is only rough.", "Local fields would change ε most for light polarised perpendicular to its layers.", "The lowest plasmon is taken as the first energy at which ε₁ rises through zero with an ε₂ under 2, or under 5 if that zero is sharp. The strongest peak of energy loss can lie far higher."], "caution": "The crystal's structure or ground state is in some doubt; see the notes after the results.", "structure": {"cell": {"a": 2.455, "c": 3.548}, "sites": [["C", "2c", "1/3", "2/3", 0]], "relaxed_in": "r²SCAN+rVV10", "starting_structure": "a calculated one from the Alexandria database"}, "values": {"unscreened_plasma_energy_of_free_electrons_eV": 1.93, "least_unscreened_plasma_energy_over_polarisations_eV": 0.61, "polarisation_of_plasmon_and_onset": "across c", "lowest_plasmon_eV": 7.03, "interband_onset_eV": null, "reflectance_percent": {"450 nm": 22, "550 nm": 23, "633 nm": 23, "650 nm": 24}, "permittivity_at_633_nm": {"ε1": 4.4, "ε2": 5.4}, "dip_in_reflectance": {"wavelength_nm": 460, "reflectance_percent": 22}, "interband_ε2": {"0.5 eV": 5.6, "0.75 eV": 6.3, "1 eV": 7.3, "1.25 eV": 7.2, "1.5 eV": 6.4, "2 eV": 5.3, "3 eV": 4.9, "5 eV": 3.3}, "colour_CIELAB": {"L*": 55, "a*": 1, "b*": 1, "C*": 1}, "sunlight_absorbed_by_an_opaque_piece_percent": 75, "daylight_through_a_10_nm_film_percent": 59, "width_of_hyperbolic_range_eV": 0.0, "absorption_of_a_small_sphere_in_water_um2_per_um3": {"400 to 700 nm": 9.6, "700 to 1350 nm": 5.0}, "mean_interband_ε2_from_800_to_2500_nm": 6.7}, "ground_state": {"method": "r²SCAN+rVV10", "program": "dft", "energy_above_hull_meV_per_atom": 12, "magnetic_order": "none"}, "notes_on_the_results": {"notes": ["The free electrons' plasma energy is 1.93 eV (2.3 across c and 0.6 along c). The plasmon is given for light polarised across c, where the crystal conducts best. That polarisation's ε₁ first rises through zero at 0.56 eV, but with an ε₂ of 12 that is too damped to count as a plasmon. The lowest zero that is sharp, or has little loss, is the plasmon at 7.03 eV. By axis, the lowest plasmons are: 7.03 eV (a zero at 0.56 eV is too damped) across c and 0.36 eV along c.", "Up to 8 eV, the mean ε₂ of the transitions between bands has local peaks of 7.5 at 1.1 eV and 10 at 4.2 eV. For light polarised across c, the ε₂ of the transitions between bands is already over 1 at 0.3 eV, the lowest energy that is looked at, so no onset is given. A clear window, in which it stays under 1 just above the plasmon, is looked for only where the plasmon lies under 5 eV.", "At 633 nm, by axis, ε is 5.3 + 8.1i across c and 2.6 + 0.01i along c. Depending on the polarisation, it reflects 32% across c and 6% along c, a contrast of 27 points by the unrounded values.", "The absorption of a small sphere of it in water has no strong, clear peak between 0.5 and 5 eV, but rises to 71 μm² per μm³ by 5 eV. The sphere's plasmon needs ε₁ near −3.5 and a small ε₂.", "From 4.27 eV to 7.03 eV, ε₁ is negative for one polarisation and positive for another, and that is the widest of several such stretches. But to count as hyperbolic it has to be larger in size than ε₂ in both, and no such range is 0.05 eV wide. Within that stretch it comes nearest at 5.60 eV, where ε is −2.4 + 2.6i across c and 3.0 + 0.01i along c.", "The remaining notes are on the crystal's structure and ground state.", "The crystal's relaxation moved far from the starting structure.", "Another structure of this formula, a measured one (COD 1200018) in space group R-3m, lies 11 meV per atom below the crystal."]}, "run_times": {"this_property": ["r²SCAN+rVV10 single point with independent-particle optics (2 atoms, 3,888 k-points, 13 bands, k·p interpolation between the k-points): 9 s on 4 vCPUs (AMD EPYC)."]}}